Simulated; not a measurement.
{"material": "amorphous B₅₉N₄₁ at 3.486 g/cm³", "family": "covalent amorphous films", "design": {"base": "B", "second": "N", "second_percent": 41, "third": null, "third_percent": 0, "fourth": null, "fourth_percent": 0, "packing": 103}, "nominal_atomic_percent": {"B": 59.0, "N": 41.0}, "method": "Learned potentials (NEPs) cooled 6 melts of about 100 atoms (starting temperature 5100 to 6100 K) at 710 to 850 K/ps, at the design's density. Of several coolings of each, the amorphous one of lowest energy was annealed by the learned potential PET-MAD. The amorphous ones were 3 from NEP89. r²SCAN+rVV10 then relaxed each glass's atoms at 0 K. Springs hindered gas molecules from forming while it was hot, and where there is Si they also hinder any O from bonding to C or H. The density is an input. So fast a quench leaves far more dangling bonds than a real film has, and the composition may really crystallise or unmix. VASP then calculated the cells in r²SCAN+rVV10 at one k-point, without spin. A cell counts as relaxed if no force is over 0.15 eV/Å. A learned potential proposes how the ions follow a strain or a field, and directions in which it slides are pinned. That can leave one cell's modulus a fifth too high. The moduli are Voigt's averages, an upper bound. Neighbours are counted within 0.4 Å of the sum of their covalent radii but not across four-membered rings, and their means are over the atoms other than hydrogen. The mean bond length averages each kind of bond's median, and leaves out bonds to hydrogen. The formation energy is from the elements' crystals and molecules, whose runs had their own cutoff and k-meshes, with no correction. The electrons' responses are plain r²SCAN's. The spectrum is of independent electrons on a finer mesh, with the empty bands raised by HSE06's shift. The index is at 633 nm, from ε∞ in a finite field, with that spectrum's dispersion. A defect's absorption can pull a cell's index below √ε∞.", "check_against_measurements": {"summary": "Against measurements on deposited films, at their measured densities, this method's mean error, and its root-mean-square error in a change, were: Young's modulus 15% high and 31% (9 cases, and 4 with no value); index 31% high and 76% (10 cases, and 7 with no value); dielectric constant κ 4% low and 23% (13 cases, and 1 with no value). Over amorphous materials of all sorts, they were 1% high and 2% for 50 bond lengths, and 1% high and 13% for 53 coordination numbers. The index did no better than predicting no change. No formation energy or thermal conductivity was compared.", "properties": {"Young's modulus": {"bar": "missed, with an error in a change of 31%, against a bar of 22% and 143% for predicting no change", "least_change_taken_as_resolved": "37%"}, "dielectric constant κ": {"bar": "missed, with an error in a change of 23%, against a bar of 15% and 40% for predicting no change", "least_change_taken_as_resolved": "27%"}, "mean bond length": {"bar": "missed, with an error in a change of 2.7% among films, against a bar of 2% and 22% for predicting no change", "least_change_taken_as_resolved": "4%"}, "mean coordination number": {"bar": "missed, with an error in a change of 13% (15% among films), against a bar of 10% and 69% for predicting no change", "least_change_taken_as_resolved": "17%"}}, "failed": {"refractive index": "an error in a change of 76%, against a bar of 3.5% and 18% for predicting no change"}}, "density_g_per_cm3": {"mean": 3.486, "standard_error": 0.0, "cells": 3}, "youngs_modulus_gpa": {"mean": 738.558, "standard_error": 22.931, "cells": 3}, "refractive_index": {"mean": 2.631, "standard_error": 0.099, "cells": 3}, "static_dielectric_constant": {"mean": 10.507, "standard_error": 0.73, "cells": 3}, "mean_coordination": {"mean": 4.34, "standard_error": 0.012, "cells": 3}, "mean_bond_length_angstrom": {"mean": 1.579, "standard_error": 0.006, "cells": 3}, "formation_energy_ev_per_atom": {"mean": -0.522, "standard_error": 0.043, "cells": 3}, "pressure_gpa": {"mean": 43.332, "standard_error": 2.293, "cells": 3}, "reuss_lower_bound_on_youngs_modulus_gpa": 729.581, "neighbours": {"B": {"B": {"number": 1.876, "median_distance_angstrom": 1.772}, "N": {"number": 2.74, "median_distance_angstrom": 1.513}}, "N": {"B": {"number": 3.943, "median_distance_angstrom": 1.513}}}, "notes_on_the_results": {"remarks": ["3 of the 6 melts ended with crystallites or stacked layers, and are left out.", "HSE06's highest filled and lowest empty levels at Γ, which may be a defect's, lie 1.49, 2.07, 1.86 eV apart in the cells. It puts the six levels on each side of the gap 0.79 eV further apart, on average, than r²SCAN does.", "The cells' own indices are 2.423, 2.719, 2.739.", "These cells' mean spectrum absorbs at the index's wavelength (α is about 60,000 cm⁻¹), so that figure is the real part."]}, "run_times": ["melt and quenches on learned NEPs in LAMMPS, and an anneal on PET-MAD-S 1.6, 6 runs (100 atoms): 6,268 to 6,627 s each on 4 vCPUs (AMD EPYC).", "r²SCAN+rVV10 relaxation in VASP, 3 runs (100 atoms): 311 to 751 s each on 16 vCPUs (AMD EPYC, Intel Xeon).", "r²SCAN response to a field in VASP, 3 runs (100 atoms): 293 to 571 s each on 16 vCPUs (AMD EPYC, Intel Xeon).", "r²SCAN+rVV10 force constants in VASP, 3 runs (100 atoms): 359 to 750 s each on 16 vCPUs (AMD EPYC, Intel Xeon).", "r²SCAN+rVV10 elastic constants in VASP, 3 runs (100 atoms): 509 to 728 s each on 16 vCPUs (AMD EPYC, Intel Xeon).", "HSE06 levels in VASP, 3 runs (100 atoms): 37 to 58 s each on 16 vCPUs (AMD EPYC, Intel Xeon).", "r²SCAN optical spectrum in VASP, 3 runs (100 atoms): 115 to 197 s each on 16 vCPUs (AMD EPYC, Intel Xeon)."]}